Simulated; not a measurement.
{"formula": "BeAl6O10", "space_group": "P2_1/c", "property": "relaxed structure and ground state", "method": {"name": "r²SCAN0", "program": "dft", "in_general": "The crystal is relaxed with density functional theory in a plane-wave PAW code, using r²SCAN0, a hybrid of r²SCAN with a quarter of exact exchange, with spin. DFT starts from a learned potential's guess (PET-MAD or PET-OMat) where that lies near the starting structure, and from the starting structure too where the guess goes far. A few collinear magnetic orders are tried wherever a moment survives, and the relaxation keeps the starting symmetry unless such an order lowers it. All this is at 0 K, for perfectly ordered crystals, without zero-point energy, spin–orbit coupling, a Hubbard U or long-range dispersion forces. Here r²SCAN relaxes each crystal first and searches its magnetic orders. r²SCAN0 then relaxes it again on a coarser k-mesh, and its energy is corrected to the usual mesh by the change that r²SCAN shows between the two. In HSE06, where we tested it, that leaves an error of about 2 meV per atom in an insulator, and up to 20 in a metal. Where both functionals give a crystal no moments and a gap of over 0.15 eV, and r²SCAN shows that the coarser mesh displaces its structure, that is corrected in the same way."}, "values": {"volume_Å3_per_atom": 8.49, "density_g_per_cm3": 3.81, "formation_energy_eV_per_atom": -3.35, "band_gap_eV": 8.97, "least_direct_gap_eV": 8.97, "magnetic_order": "none"}, "structure": {"cell": {"a": 8.864, "b": 13.726, "c": 9.489, "beta": 90.03}, "sites": [["Be", "4e", 0.1561, 0.1443, 0.1254], ["Be", "4e", 0.3439, 0.6452, 0.3723], ["Al", "4e", 0.0585, 0.1492, 0.4591], ["Al", "4e", 0.1228, 0.6408, 0.5448], ["Al", "4e", 0.1291, 0.5412, 0.2801], ["Al", "4e", 0.1299, 0.7484, 0.2941], ["Al", "4e", 0.1401, 0.5422, 0.8067], ["Al", "4e", 0.1451, 0.1557, 0.7904], ["Al", "4e", 0.3541, 0.6552, 0.039], ["Al", "4e", 0.3655, 0.0398, 0.0302], ["Al", "4e", 0.3658, 0.0426, 0.558], ["Al", "4e", 0.3701, 0.2484, 0.0454], ["Al", "4e", 0.3767, 0.1406, 0.2949], ["Al", "4e", 0.4433, 0.6489, 0.7058], ["O", "4e", 0.0005, 0.059, 0.8522], ["O", "4e", 0.0047, 0.7433, 0.6309], ["O", "4e", 0.0077, 0.0497, 0.3623], ["O", "4e", 0.0087, 0.6556, 0.8687], ["O", "4e", 0.0194, 0.6465, 0.3764], ["O", "4e", 0.2415, 0.6489, 0.7107], ["O", "4e", 0.245, 0.0558, 0.7095], ["O", "4e", 0.2451, 0.15, 0.9706], ["O", "4e", 0.2444, 0.2378, 0.2058], ["O", "4e", 0.2485, 0.5557, 0.4472], ["O", "4e", 0.2489, 0.0536, 0.1996], ["O", "4e", 0.2534, 0.651, 0.2183], ["O", "4e", 0.2551, 0.7384, 0.4544], ["O", "4e", 0.2587, 0.5521, 0.9606], ["O", "4e", 0.2601, 0.1498, 0.4609], ["O", "4e", 0.4803, 0.1485, 0.1281], ["O", "4e", 0.4922, 0.1535, 0.6199], ["O", "4e", 0.4935, 0.5498, 0.6083], ["O", "4e", 0.4954, 0.2432, 0.3828], ["O", "4e", 0.4976, 0.5591, 0.105]], "relaxed_in": "r²SCAN0", "starting_structure": "a measured one from the Crystallography Open Database", "before_relaxation": {"space_group": "P2_1/c", "cell": {"a": 8.924, "b": 13.812, "c": 9.548, "beta": 90.03}, "sites": [["Be", "4e", 0.1557, 0.1441, 0.1254], ["Be", "4e", 0.3444, 0.645, 0.3722], ["Al", "4e", 0.0586, 0.1494, 0.4588], ["Al", "4e", 0.1229, 0.6407, 0.5451], ["Al", "4e", 0.1289, 0.5412, 0.2797], ["Al", "4e", 0.1301, 0.7484, 0.2944], ["Al", "4e", 0.1405, 0.542, 0.8074], ["Al", "4e", 0.1456, 0.1559, 0.7904], ["Al", "4e", 0.3535, 0.6554, 0.0389], ["Al", "4e", 0.3653, 0.0397, 0.0301], ["Al", "4e", 0.3657, 0.0426, 0.5586], ["Al", "4e", 0.3702, 0.2484, 0.0456], ["Al", "4e", 0.3768, 0.1405, 0.2951], ["Al", "4e", 0.4433, 0.6489, 0.7055], ["O", "4e", 0.0005, 0.059, 0.852], ["O", "4e", 0.0046, 0.7432, 0.6312], ["O", "4e", 0.008, 0.0497, 0.3624], ["O", "4e", 0.0087, 0.6556, 0.8692], ["O", "4e", 0.02, 0.6464, 0.3767], ["O", "4e", 0.2416, 0.6487, 0.7108], ["O", "4e", 0.245, 0.0557, 0.7097], ["O", "4e", 0.2454, 0.1501, 0.9704], ["O", "4e", 0.2447, 0.2379, 0.206], ["O", "4e", 0.2482, 0.5555, 0.4472], ["O", "4e", 0.2492, 0.0535, 0.1999], ["O", "4e", 0.2531, 0.651, 0.2179], ["O", "4e", 0.2548, 0.7387, 0.4546], ["O", "4e", 0.259, 0.552, 0.961], ["O", "4e", 0.2604, 0.1498, 0.461], ["O", "4e", 0.4797, 0.1485, 0.1285], ["O", "4e", 0.4919, 0.1533, 0.6204], ["O", "4e", 0.4936, 0.5497, 0.608], ["O", "4e", 0.4957, 0.2431, 0.3832], ["O", "4e", 0.4972, 0.5592, 0.1052]]}}, "measured": ["The calculation began from the structure of COD 1531069 (Alimpiev et al., Journal of Crystal Growth, 2002)."], "notes_on_the_results": {"notes": ["Relaxed BeAl₆O₁₀: space group P2_1/c, 136 atoms in the primitive cell, 8.49 Å³ per atom, 3.81 g/cm³", "Neighbours: Be1 and Be2 have 4 O at 1.56 to 1.69 Å [BeO₄ tetrahedron, angles 97 to 122°]. Al1 and Al12 have 4 O at 1.70 to 1.79 Å [AlO₄ tetrahedron, angles 106 to 117°]. Al2, Al3, Al4, Al8, Al10 and Al11 have 6 O at 1.81 to 2.03 Å [AlO₆ octahedron, uneven bonds, angles 79 to 104°]. Al5, Al6, Al7 and Al9 have 6 O at 1.80 to 2.03 Å [AlO₆ octahedron, uneven bonds, angles 77 to 105°]. O1, O2, O4, O17, O19 and O20 have 4 Al at 1.74 to 2.03 Å. O3 and O18 have 3 Al at 1.70 to 1.83 Å. O5, O8, O9, O10, O11, O12, O13 and O16 have 1 Be at 1.56 to 1.69 Å and 3 Al at 1.83 to 2.03 Å. O6 and O15 have 4 Al at 1.79 to 1.97 Å. O7 and O14 have 3 Al at 1.80 to 1.86 Å. The shortest Be–Al distance is 2.48 Å and Al–Al 2.69 Å.", "Formation energy: −3.350 eV per atom, from hcp Be (space group P6_3/mmc), fcc Al (space group Fm-3m) and O₂ molecules.", "Magnetism: no moments.", "r²SCAN had relaxed the crystal to 8.66 Å³ per atom.", "Band gap (r²SCAN0): 8.97 eV, direct, at Γ. On this structure r²SCAN's gap is 6.62 eV, and direct."]}, "run_times": {"this_calculation": ["The learned potential PET-MAD, first guess at the structure, which DFT may not use (136 atoms): 37 s on 4 vCPUs (AMD EPYC).", "r²SCAN single point, 4 runs (136 atoms): from 26 s (4 k-points) to 2.5 min (36 k-points) on 16 vCPUs, summing to 4.7 min.", "r²SCAN relaxation (136 atoms, 8 k-points, 4 steps): 30 s on 16 vCPUs (Intel Xeon).", "r²SCAN0 relaxation (136 atoms, 4 k-points, 5 steps): 4.9 min on 32 vCPUs (Intel Xeon).", "r²SCAN single point with band energies, 2 runs (136 atoms, 8 k-points): 39 s (bands at 16 k-points) and 5.2 min (bands at 54 k-points) on 16 vCPUs (Intel Xeon).", "r²SCAN0 single point with band energies (136 atoms, 4 k-points, bands at 1 k-point): 60 s on 32 vCPUs (AMD EPYC).", "Together these used 6.1 vCPU-hours."]}}